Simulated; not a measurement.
{"material": "amorphous La₀.₈Sc₀.₂O₁.₅ on monolayer MoS₂", "family": "amorphous insulators on monolayer channels", "design": {"channel": "MoS2", "host": "La", "guest": "Sc", "share": 0.2, "nitrogen": 0}, "what": "one periodic stack of amorphous La₀.₈Sc₀.₂O₁.₅ and monolayer MoS₂, with two interfaces", "formula": "La32Mo12Sc8H8O64S24", "method": "A stack is periodic, with one perfect trigonal prismatic sheet of 12 formula units between the two faces of a film of the insulator. The film was melted and quenched alone by the learned potential PET-MAD, with every mass set to 25 u, and four hydrogens on each face, which extra anions balance (two H₂O in an oxide). Restraints kept it within 21 Å, the anions apart, and each hydrogen on an anion near its face. That potential, with D3's dispersion, laid the sheet on the film and set the stack's height. Then r²SCAN+rVV10 relaxed its atoms for up to about eight steps at Γ, and r²SCAN at one other k-point lined up the sheet and the film's middle by the potentials at their atoms. The insulator's edges are medians over 6 cells of the glass alone, which PET-MAD quenched and r²SCAN relaxed. They are from PBE0 with 1/ε∞ of exact exchange, in one snapshot of PET-MAD's zero-point and 300 K vibrations. The sheet is cut from the 2H crystal, as r²SCAN+rVV10 relaxes that. Its edges are the free sheet's in HSE06, each moved as spin–orbit coupling moves r²SCAN's. The code is our DFT code, but for the crystal, the spin–orbit shifts and the glass's ε∞, which are VASP's.", "check_against_measurements": {"summary": "This method failed its check, against 20 barriers for holes by photoemission on MoS₂ and WS₂ of one or more layers. A change of insulator was 1.31 eV off (root mean square), where 0.5 was allowed and predicting no change gives 1.28. The values were 1.0 eV off, and the worst, one each of TiO₂ and ZnO, 2.5 eV. Three changes of channel on silica were 0.95 eV off, against 0.57. Six conduction edges by internal photoemission were from 0.4 eV too low to 1.4 eV too high. These figures are from before hydrogen was tethered to the anions in the melt. The channel's gap, which the barrier for electrons subtracts, is unchecked, as are the density, the permittivity and the bonds.", "properties": {}}, "caveats": ["The barriers rest on the dipoles of the film's faces, which the potential and the assumed amount of hydrogen set, and the standard errors leave that out. The potential feels no long-range field, and nothing keeps a film unpolarised. So a stack's barriers are for the film's middle, between faces whose own can differ by 2 eV. An insulator that is grown on a sheet may meet it quite differently, and its screening of the sheet's gap isn't included.", "A stack has a gap if r²SCAN gives it over 0.3 eV at its one k-point. The others are averaged in, and the mean is unsound if they are the majority.", "By our own rule, a cell is partly crystallised if its cations' strongest Bragg peak is over half a perfect crystal's. Glassy ones have 0.15 to 0.4 of it, and some lie between.", "The hybrid's gaps of these glasses can miss those of real films by about 2 eV either way. Silica's is 9.9 eV against a measured 8.9 (Afanas'ev and Stesmans, 2000).", "The quick quench leaves defects in some films, such as molecules of water, or silicon with under four anions."], "this_stack": {"electron_barrier_ev": 3.787, "hole_barrier_ev": -0.549, "r2scan_gap_at_one_k_point_ev": 0.677}, "mean_of_all_stacks": {"electron_barrier_ev": 3.79, "hole_barrier_ev": -0.552, "percent_with_a_gap": 93.333}, "partly_crystallised": false, "strongest_bragg_peak_of_the_cations": 0.405, "closest_pair_across_without_hydrogen": {"atoms": "S–O", "angstrom": 2.98}, "hydrogens_on_no_anion": 0, "oxygens_with_two_or_more_hydrogens": 0, "quench_ps": 14.7, "structure_from_learned_potential": {"lattice_angstrom": [[11.0, 0.0, 0.0], [-5.5, 9.526, 0.0], [0.0, 0.0, 24.498]], "sites_fractional": [["Mo", 0.1507, 0.6551, 0.0518], ["S", 0.8176, 0.3248, 0.9879], ["S", 0.8186, 0.3245, 0.115], ["Mo", 0.319, 0.9932, 0.0521], ["S", 0.9826, 0.6549, 0.9904], ["S", 0.9838, 0.6576, 0.1151], ["Mo", 0.1505, 0.1601, 0.0514], ["S", 0.8189, 0.825, 0.9883], ["S", 0.8172, 0.8254, 0.1151], ["Mo", 0.3179, 0.4906, 0.0509], ["S", 0.984, 0.1581, 0.9873], ["S", 0.984, 0.1591, 0.115], ["Mo", 0.4858, 0.8244, 0.051], ["S", 0.1516, 0.4914, 0.9873], ["S", 0.1517, 0.4894, 0.1147], ["Mo", 0.4845, 0.3249, 0.0515], ["S", 0.152, 0.9932, 0.9897], ["S", 0.1493, 0.9938, 0.1146], ["Mo", 0.6517, 0.6576, 0.0515], ["S", 0.3178, 0.3242, 0.9875], ["S", 0.3177, 0.3254, 0.1148], ["Mo", 0.8182, 0.9924, 0.0514], ["S", 0.4859, 0.6577, 0.988], ["S", 0.4847, 0.6578, 0.1145], ["Mo", 0.651, 0.1594, 0.0515], ["S", 0.3164, 0.824, 0.9889], ["S", 0.3185, 0.8223, 0.1135], ["Mo", 0.8151, 0.489, 0.0521], ["S", 0.4844, 0.1585, 0.988], ["S", 0.4861, 0.1609, 0.1154], ["Mo", 0.9839, 0.825, 0.0524], ["S", 0.6508, 0.4909, 0.9878], ["S", 0.6503, 0.4914, 0.1153], ["Mo", 0.9846, 0.3244, 0.0511], ["S", 0.6512, 0.993, 0.9879], ["S", 0.6508, 0.9924, 0.1146], ["La", 0.2335, 0.6431, 0.5065], ["La", 0.2709, 0.0788, 0.4358], ["O", 0.2053, 0.0273, 0.3388], ["La", 0.1399, 0.7771, 0.7223], ["O", 0.0997, 0.5101, 0.4276], ["La", 0.0912, 0.8282, 0.2741], ["O", 0.5959, 0.0797, 0.8013], ["O", 0.9305, 0.8616, 0.7308], ["O", 0.2842, 0.61, 0.321], ["O", 0.809, 0.9329, 0.3378], ["O", 0.0248, 0.2876, 0.6371], ["O", 0.8014, 0.408, 0.8123], ["O", 0.4093, 0.0955, 0.6282], ["O", 0.052, 0.0105, 0.6089], ["Sc", 0.6679, 0.7864, 0.3933], ["O", 0.7523, 0.1678, 0.4216], ["O", 0.5452, 0.3979, 0.3921], ["O", 0.6574, 0.2155, 0.2537], ["La", 0.4969, 0.6027, 0.574], ["O", 0.0528, 0.9057, 0.478], ["O", 0.2681, 0.4712, 0.5347], ["O", 0.5425, 0.1535, 0.3552], ["O", 0.6588, 0.7214, 0.7723], ["O", 0.2906, 0.1424, 0.53], ["O", 0.8493, 0.6584, 0.2793], ["La", 0.7353, 0.6922, 0.6856], ["O", 0.4024, 0.746, 0.8677], ["O", 0.7314, 0.8957, 0.4635], ["Sc", 0.8565, 0.8793, 0.8067], ["O", 0.502, 0.6078, 0.4405], ["O", 0.5804, 0.4646, 0.538], ["La", 0.4975, 0.9119, 0.6305], ["Sc", 0.4199, 0.0842, 0.8122], ["O", 0.7728, 0.3391, 0.6136], ["O", 0.5049, 0.6996, 0.6604], ["Sc", 0.6201, 0.5194, 0.4586], ["O", 0.3229, 0.7313, 0.751], ["O", 0.728, 0.9257, 0.8634], ["O", 0.9555, 0.2555, 0.3348], ["O", 0.0499, 0.9946, 0.8434], ["Sc", 0.3167, 0.7814, 0.3683], ["La", 0.4015, 0.2413, 0.6987], ["O", 0.8242, 0.7049, 0.8509], ["O", 0.3139, 0.9638, 0.8765], ["Sc", 0.83, 0.1912, 0.5941], ["O", 0.5318, 0.8608, 0.3815], ["O", 0.6317, 0.0834, 0.5581], ["O", 0.3088, 0.0173, 0.7458], ["La", 0.1908, 0.2342, 0.8201], ["La", 0.5351, 0.2351, 0.5559], ["O", 0.7756, 0.4601, 0.4761], ["O", 0.3006, 0.8465, 0.446], ["Sc", 0.6654, 0.2912, 0.4135], ["La", 0.9869, 0.2708, 0.4389], ["O", 0.7775, 0.673, 0.409], ["O", 0.6103, 0.8983, 0.248], ["O", 0.3286, 0.4812, 0.7889], ["O", 0.5909, 0.6338, 0.3229], ["O", 0.0663, 0.4954, 0.7337], ["La", 0.563, 0.9703, 0.4718], ["O", 0.7609, 0.7228, 0.5854], ["La", 0.984, 0.6707, 0.4361], ["Sc", 0.7198, 0.5518, 0.3399], ["La", 0.9681, 0.0808, 0.6918], ["O", 0.0738, 0.6909, 0.8144], ["La", 0.0179, 0.4842, 0.3173], ["O", 0.0503, 0.6779, 0.5334], ["O", 0.3042, 0.3038, 0.2845], ["La", 0.1788, 0.2591, 0.5742], ["La", 0.271, 0.4993, 0.6998], ["La", 0.6879, 0.0673, 0.3239], ["La", 0.6266, 0.5096, 0.8135], ["La", 0.7536, 0.8021, 0.2532], ["O", 0.432, 0.2704, 0.8115], ["O", 0.944, 0.1693, 0.5297], ["O", 0.3049, 0.9595, 0.2143], ["O", 0.3702, 0.3916, 0.6354], ["O", 0.1949, 0.2354, 0.7265], ["O", 0.1006, 0.7129, 0.3537], ["O", 0.8721, 0.0743, 0.7789], ["O", 0.5076, 0.1602, 0.467], ["La", 0.8438, 0.4054, 0.7078], ["La", 0.055, 0.1141, 0.3204], ["O", 0.6377, 0.4562, 0.7227], ["La", 0.4191, 0.1449, 0.2843], ["O", 0.1123, 0.6243, 0.2326], ["O", 0.4524, 0.7899, 0.5471], ["O", 0.1776, 0.2397, 0.4068], ["La", 0.3813, 0.7717, 0.237], ["La", 0.8833, 0.9233, 0.5281], ["O", 0.7546, 0.0354, 0.6483], ["La", 0.1825, 0.5614, 0.8268], ["O", 0.0532, 0.3247, 0.8528], ["La", 0.0513, 0.8117, 0.8816], ["O", 0.9075, 0.6148, 0.6685], ["O", 0.8211, 0.4487, 0.3637], ["O", 0.3617, 0.8982, 0.3028], ["La", 0.187, 0.9234, 0.5771], ["O", 0.2477, 0.7979, 0.636], ["La", 0.8368, 0.5535, 0.5725], ["La", 0.818, 0.179, 0.8462], ["O", 0.9886, 0.9588, 0.2483], ["La", 0.5362, 0.8391, 0.7864], ["La", 0.3677, 0.4728, 0.3672], ["H", 0.2904, 0.984, 0.1781], ["H", 0.3102, 0.3472, 0.2498], ["H", 0.0622, 0.5965, 0.1984], ["H", 0.6812, 0.2134, 0.2161], ["H", 0.8845, 0.4986, 0.8201], ["H", 0.4439, 0.7362, 0.9008], ["H", 0.3578, 0.9135, 0.8912], ["H", 0.7064, 0.8769, 0.8978]]}, "structure_after_r2scan": {"lattice_angstrom": [[11.0, 0.0, 0.0], [-5.5, 9.526, 0.0], [0.0, 0.0, 24.498]], "sites_fractional": [["Mo", 0.0925, 0.6256, 0.0498], ["S", 0.7598, 0.2943, 0.9838], ["S", 0.7594, 0.2933, 0.1119], ["Mo", 0.2608, 0.9619, 0.0487], ["S", 0.9251, 0.6263, 0.9868], ["S", 0.9249, 0.6257, 0.1134], ["Mo", 0.0923, 0.1284, 0.0491], ["S", 0.7608, 0.7948, 0.9858], ["S", 0.7595, 0.7947, 0.1136], ["Mo", 0.259, 0.4603, 0.0486], ["S", 0.9251, 0.1264, 0.9846], ["S", 0.9259, 0.1285, 0.1131], ["Mo", 0.4269, 0.794, 0.0484], ["S", 0.0932, 0.4614, 0.9845], ["S", 0.0921, 0.4582, 0.1127], ["Mo", 0.4261, 0.2949, 0.048], ["S", 0.093, 0.9626, 0.9865], ["S", 0.0941, 0.9625, 0.113], ["Mo", 0.594, 0.6276, 0.0493], ["S", 0.258, 0.2939, 0.9843], ["S", 0.2598, 0.2944, 0.1125], ["Mo", 0.7594, 0.9611, 0.0495], ["S", 0.4275, 0.6267, 0.9854], ["S", 0.4261, 0.6271, 0.1128], ["Mo", 0.593, 0.128, 0.0477], ["S", 0.2584, 0.7923, 0.9856], ["S", 0.2602, 0.7931, 0.1119], ["Mo", 0.7583, 0.4594, 0.0488], ["S", 0.4256, 0.1277, 0.9839], ["S", 0.4294, 0.1313, 0.1113], ["Mo", 0.9265, 0.7947, 0.05], ["S", 0.5933, 0.4618, 0.9844], ["S", 0.5922, 0.4595, 0.1127], ["Mo", 0.9261, 0.2938, 0.0481], ["S", 0.5935, 0.9605, 0.9845], ["S", 0.5919, 0.9623, 0.1122], ["La", 0.2729, 0.6565, 0.5011], ["La", 0.2943, 0.0953, 0.4344], ["O", 0.2286, 0.047, 0.3339], ["La", 0.1491, 0.7894, 0.7226], ["O", 0.1461, 0.5094, 0.4213], ["La", 0.1064, 0.8395, 0.2777], ["O", 0.6022, 0.0649, 0.7912], ["O", 0.9417, 0.8585, 0.7348], ["O", 0.3181, 0.641, 0.319], ["O", 0.8345, 0.9557, 0.3343], ["O", 0.0575, 0.302, 0.6385], ["O", 0.797, 0.3986, 0.8203], ["O", 0.4458, 0.1244, 0.6274], ["O", 0.0836, 0.0267, 0.6079], ["Sc", 0.6994, 0.8163, 0.3935], ["O", 0.7723, 0.191, 0.4182], ["O", 0.5691, 0.4274, 0.3983], ["O", 0.6493, 0.19, 0.2382], ["La", 0.5231, 0.6295, 0.5866], ["O", 0.0776, 0.919, 0.4811], ["O", 0.3023, 0.5009, 0.5462], ["O", 0.5842, 0.2099, 0.3469], ["O", 0.6711, 0.7131, 0.7784], ["O", 0.3205, 0.1653, 0.5275], ["O", 0.8657, 0.6706, 0.2816], ["La", 0.7483, 0.686, 0.692], ["O", 0.4039, 0.743, 0.8642], ["O", 0.779, 0.9427, 0.4592], ["Sc", 0.8674, 0.8757, 0.8112], ["O", 0.5248, 0.6405, 0.4441], ["O", 0.6013, 0.4942, 0.5432], ["La", 0.5286, 0.9482, 0.6322], ["Sc", 0.4344, 0.0783, 0.8133], ["O", 0.8035, 0.3653, 0.6127], ["O", 0.5544, 0.753, 0.674], ["Sc", 0.6436, 0.5508, 0.464], ["O", 0.3004, 0.6969, 0.7493], ["O", 0.7346, 0.9299, 0.8608], ["O", 0.9703, 0.2682, 0.3302], ["O", 0.063, 0.9761, 0.8487], ["Sc", 0.3506, 0.8105, 0.3684], ["La", 0.4172, 0.2464, 0.6998], ["O", 0.8264, 0.7013, 0.8624], ["O", 0.3274, 0.9382, 0.8738], ["Sc", 0.8627, 0.2212, 0.5952], ["O", 0.563, 0.8896, 0.3812], ["O", 0.6671, 0.1098, 0.5583], ["O", 0.3197, 0.022, 0.7482], ["La", 0.1889, 0.2163, 0.8191], ["La", 0.5675, 0.265, 0.5527], ["O", 0.7909, 0.479, 0.481], ["O", 0.331, 0.8689, 0.4464], ["Sc", 0.691, 0.3189, 0.415], ["La", 0.0007, 0.2646, 0.4376], ["O", 0.8022, 0.6995, 0.4137], ["O", 0.6273, 0.9075, 0.2389], ["O", 0.3302, 0.4664, 0.7921], ["O", 0.6163, 0.6571, 0.3267], ["O", 0.0382, 0.4163, 0.75], ["La", 0.592, 0.9928, 0.4736], ["O", 0.7917, 0.7483, 0.5928], ["La", 0.0072, 0.6887, 0.4391], ["Sc", 0.7408, 0.5725, 0.3451], ["La", 0.9787, 0.0784, 0.6892], ["O", 0.0601, 0.665, 0.8114], ["La", 0.0512, 0.5048, 0.3241], ["O", 0.0858, 0.6858, 0.5322], ["O", 0.3336, 0.3348, 0.2848], ["La", 0.2116, 0.277, 0.5741], ["La", 0.2484, 0.4698, 0.7011], ["La", 0.7057, 0.0899, 0.322], ["La", 0.6296, 0.4988, 0.8201], ["La", 0.7715, 0.8163, 0.2555], ["O", 0.439, 0.2611, 0.8215], ["O", 0.9768, 0.1891, 0.5316], ["O", 0.3067, 0.9622, 0.2126], ["O", 0.3967, 0.4134, 0.6426], ["O", 0.2017, 0.228, 0.7242], ["O", 0.1342, 0.7383, 0.3578], ["O", 0.9232, 0.0801, 0.7828], ["O", 0.5319, 0.177, 0.4645], ["La", 0.8415, 0.3963, 0.7106], ["La", 0.0818, 0.1388, 0.3137], ["O", 0.648, 0.4469, 0.7281], ["La", 0.4389, 0.1666, 0.2802], ["O", 0.1263, 0.6323, 0.2332], ["O", 0.4805, 0.8129, 0.5511], ["O", 0.1957, 0.2476, 0.4037], ["La", 0.3969, 0.7883, 0.2379], ["La", 0.9082, 0.9406, 0.5296], ["O", 0.779, 0.0895, 0.6577], ["La", 0.183, 0.5426, 0.8285], ["O", 0.0621, 0.3096, 0.8659], ["La", 0.061, 0.7905, 0.8803], ["O", 0.9272, 0.6158, 0.6747], ["O", 0.8566, 0.4842, 0.3703], ["O", 0.4022, 0.9313, 0.3028], ["La", 0.2206, 0.941, 0.5734], ["O", 0.2695, 0.8285, 0.6404], ["La", 0.8741, 0.582, 0.5763], ["La", 0.8334, 0.1825, 0.8341], ["O", 0.0093, 0.9706, 0.2437], ["La", 0.5301, 0.8145, 0.7731], ["La", 0.3883, 0.4954, 0.3729], ["H", 0.2669, 0.9784, 0.1804], ["H", 0.3545, 0.4005, 0.2553], ["H", 0.0562, 0.5966, 0.2048], ["H", 0.6503, 0.1297, 0.2099], ["H", 0.8851, 0.4886, 0.8225], ["H", 0.477, 0.7628, 0.8901], ["H", 0.362, 0.8704, 0.8749], ["H", 0.7176, 0.8697, 0.8918]]}, "definitions": "The barrier for holes is the channel's valence edge less the insulator's, and that for electrons is the insulator's conduction edge less the channel's. By our own rule, the glass's valence edge passes over one filled level for every 20 anions, which in oxides usually puts it 0.2 to 0.7 eV under the highest, and with nitrogen can put it further. Its conduction edge passes over up to as many empty levels that are spread over fewer than ten atoms.", "run_times": ["r²SCAN and HSE06 on the channel in our DFT code, 2 runs (3 to 12 atoms): 8 to 30 s each on 16 vCPUs (AMD EPYC, Intel Xeon).", "melt, quench and vibrations of the glass with PET-MAD, 6 runs (100 atoms): 1,864 to 2,225 s each on 4 vCPUs (AMD EPYC).", "r²SCAN relaxation of the glass in our DFT code, 6 runs (100 atoms): 293 to 573 s each on 16 vCPUs (AMD EPYC, Intel Xeon).", "levels of the glass in our DFT code, once with HSE06 and twice with dielectric-dependent PBE0, 6 runs (100 atoms): 297 to 589 s each on 16 vCPUs (AMD EPYC, Intel Xeon).", "melt and quench of the film with PET-MAD, 16 runs (112 atoms): 805 to 1,923 s each on 4 vCPUs (AMD EPYC, Intel Xeon).", "relaxation of the sheet on the film with PET-MAD and D3, 16 runs (148 atoms): 328 to 541 s each on 4 vCPUs (AMD EPYC).", "r²SCAN+rVV10 relaxation of the stack in our DFT code, 15 runs (148 atoms): 87 to 281 s each on 16 vCPUs (AMD EPYC, Intel Xeon).", "r²SCAN+rVV10 relaxation of the stack in our DFT code, with no result as it stopped with an error, 2 runs: 368 to 501 s each on 16 vCPUs (AMD EPYC, Intel Xeon)."]}